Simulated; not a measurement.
{"formula": "Y4GaSbS9", "space_group": "Aea2", "property": "relaxed structure and formation energy", "method": {"name": "r²SCAN", "program": "dft", "known_error": "On compounds other than oxides and halides in our tests, it missed measured formation enthalpies by 0.06 eV per atom and volumes by 1.6% on average. Its competing phases and elements may have used any of our builds. Put on one zero, their energies agreed within 0.13 meV per atom in nine of ten, but about one magnetic run in fifty ended in another state."}, "notes": ["A learned potential took the relaxation's first steps, and DFT finished it. No distortion of lower symmetry was looked for, except any that an order of spins or orbitals brings, so the crystal may be unstable against one.", "The values with spin–orbit coupling rest on a further run, with no atom moved. All the others leave it out.", "The hull is built from a list of measured and predicted phases of these elements, in the same method. Most of those were relaxed by a learned potential and then loosely by DFT, which in a few left the potential's cell as it was.", "In our tests the cohesive energies of 22 transition metals missed by 0.4 eV per atom on average, and a compound carries its elements' errors in proportion.", "A label such as Y1 counts that element's sites, in the structure's order.", "Our list of phases has no other structure of this formula, so none was compared.", "The gap in r²SCAN is typically 20 to 30% too narrow, by our tests."], "values": {"formation_energy_eV_per_atom": -1.8, "energy_above_hull_meV_per_atom": 0, "cohesive_energy_eV_per_atom": 5.03, "band_gap_eV": 2.61, "gap_is_direct": false, "least_direct_gap_eV": 2.66, "density_g_per_cm3": 4.19, "volume_Å3_per_atom": 22.1, "magnetic_order": "none", "formation_energy_with_spin_orbit_eV_per_atom": -1.798, "band_gap_with_spin_orbit_eV": 2.57, "least_direct_gap_with_spin_orbit_eV": 2.6, "dimensions_of_bonding": 3, "is_polar": true, "nearest_neighbours_Å": {"Ga–S": 2.27, "Sb–S": 2.45, "Y–S": 2.68}, "neighbours": {"Y1": "7 S (6 at 2.72 to 2.85 and 1 at 3.43 Å) [2 more S at 3.79 to 3.89 Å]", "Y2": "7 S (6 at 2.68 to 2.80 and 1 at 3.30 Å) [2 more S at 3.70 to 3.74 Å]", "Y3": "8 S (6 at 2.72 to 2.86 and 2 at 3.33 to 3.62 Å)", "Y4": "7 S at 2.70 to 2.98 Å [1 more S at 3.85 Å]", "Ga": "4 S (1 at 2.27, 2 at 2.29 and 1 at 2.31 Å) [GaS₄ tetrahedron, angles 106 to 113°]", "Sb": "4 S (2 at 2.45, 1 at 2.66 and 1 at 2.81 Å) [SbS₄, all to one side, with angles of 80 to 160°]", "S1": "4 Y (2 at 2.73 and 2 at 2.98 Å)", "S2": "2 Ga at 2.31 Å (111° apart) and 4 Y (2 at 3.30 and 2 at 3.62 Å)", "S3": "1 Ga at 2.27 Å and 2 Y at 2.76 and 2.82 Å", "S4 and S9": "4 Y at 2.68 to 2.86 Å", "S5": "2 Sb at 2.45 and 2.66 Å and 2 Y at 2.80 and 3.33 Å", "S6": "1 Sb at 2.45 Å and 4 Y (3 at 2.77 to 2.98 and 1 at 3.43 Å)", "S7": "1 Ga at 2.29 Å and 3 Y (1 at 2.80, 1 at 2.85 and 1 at 2.87 Å)", "S8": "1 Ga at 2.29 Å, 1 Sb at 2.81 Å and 2 Y at 2.83 and 2.85 Å", "S10": "4 Y (1 at 2.70, 2 at 2.72 and 1 at 2.73 Å)"}, "shortest_distances_of_other_pairs_Å": {"Y–Sb": 3.73, "Sb–Sb": 3.79, "Ga–Ga": 3.81, "Y–Ga": 3.84, "Y–Y": 3.99}, "lowest_mixture_of_other_formulas": [{"formula": "Y3GaS6", "space_group": "Cmc2_1", "share_of_atoms": 0.667, "formation_energy_eV_per_atom": -2.017, "structure_is_from": "the Materials Project"}, {"formula": "Sb2S3", "space_group": "Pnma", "share_of_atoms": 0.167, "formation_energy_eV_per_atom": -0.304, "structure_is_from": "the Materials Project"}, {"formula": "Y2S3", "space_group": "Ia-3", "share_of_atoms": 0.167, "formation_energy_eV_per_atom": -2.408, "structure_is_by_analogy": true}], "energy_above_that_mixture_meV_per_atom": -3}, "measured": ["Measured at an unlisted temperature: a = 13.480 Å, b = 13.790 Å and c = 13.990 Å (Wang et al., Journal of Solid State Chemistry, 2016; COD 1560680). The relaxed volume is 2.0% larger. In the measured cell, the relaxed fractional coordinates put every atom within 0.08 Å of its measured place.", "Measured on Y4GaSbS9 (orthorhombic): band gap 2.06 eV.", "Measured on Y4GaSbS9 (orthorhombic): density 4.269 g/cm³ (X-ray density).", "Measured: volume 21.67 Å³/atom (293 K, diffraction)."], "structure": {"cell": {"a": 13.515, "b": 13.885, "c": 14.133}, "sites": [["Y", "8b", 0.0992, 0.1713, 0], ["Y", "8b", 0.104, 0.1096, 0.453], ["Y", "8b", 0.1868, 0.1658, 0.7187], ["Y", "8b", 0.1891, 0.3902, 0.4917], ["Ga", "8b", 0.0901, 0.3946, 0.227], ["Sb", "8b", 0.1143, 0.4209, 0.7633], ["S", "4a", 0, 0, 0.0079], ["S", "4a", 0, 0, 0.6344], ["S", "8b", 0.0141, 0.1926, 0.8192], ["S", "8b", 0.0699, 0.2543, 0.5744], ["S", "8b", 0.0817, 0.0943, 0.2567], ["S", "8b", 0.0994, 0.4099, 0.936], ["S", "8b", 0.1881, 0.3005, 0.1321], ["S", "8b", 0.1969, 0.4862, 0.3154], ["S", "8b", 0.2446, 0.232, 0.3872], ["S", "8b", 0.2464, 0.0579, 0.0709]], "relaxed_in": "r²SCAN", "before_relaxation": {"source": "a measured one from the Crystallography Open Database", "space_group": "Aea2", "cell": {"a": 13.48, "b": 13.79, "c": 13.99}, "sites": [["Y", "8b", 0.1007, 0.1711, 0], ["Y", "8b", 0.1037, 0.1112, 0.4485], ["Y", "8b", 0.1834, 0.1654, 0.717], ["Y", "8b", 0.1875, 0.3903, 0.4901], ["Ga", "8b", 0.0915, 0.3942, 0.2268], ["Sb", "8b", 0.113, 0.4201, 0.7599], ["S", "4a", 0, 0, 0.0085], ["S", "4a", 0, 0, 0.6348], ["S", "8b", 0.0108, 0.1953, 0.8209], ["S", "8b", 0.0684, 0.2536, 0.574], ["S", "8b", 0.082, 0.0944, 0.251], ["S", "8b", 0.0991, 0.4107, 0.9336], ["S", "8b", 0.19, 0.3006, 0.1309], ["S", "8b", 0.1966, 0.4884, 0.3157], ["S", "8b", 0.2454, 0.2334, 0.3848], ["S", "8b", 0.2484, 0.0572, 0.0696]]}}, "notes_on_the_results": {"notes": ["Through its 7 to 8 S, each Y shares faces with 1 to 2 Y, edges with 4 to 6 Y, 0 to 2 Ga and 0 to 2 Sb, and corners with 3 to 6 Y, 1 to 2 Ga and 0 to 1 Sb. Through its 4 S, Ga shares edges with 2 Y, and corners with 7 Y, 1 Ga (Ga–S–Ga 111°) and 1 Sb. Through its 4 S, Sb shares edges with 4 Y and 1 Sb, and corners with 2 Y and 1 Ga.", "The formation energy is relative to hcp Y (ferromagnetic in r²SCAN, unlike the real metal; the moments lower that metal by about 40 meV per Y atom), α-Ga, rhombohedral Sb and orthorhombic S₈.", "The Y₂S₃ in the mixture lies 9 meV per atom below a measured form, which is in space group P2_1/m (COD 4030479).", "The relaxed crystal is itself among the listed phases, and the Materials Project or the COD lists a sample in its space group.", "No moments survive from a start with parallel spins.", "The band gap is indirect, from a point near k = (0.35, 0.03, 0) to the zone-boundary point k = (0, 0, 1). The least direct gap lies at a point near k = (0.29, 0, 0.01). Here k is in the reciprocal axes of the conventional cell."]}, "run_times": {"relaxation_and_ground_state": ["The learned potential PET-MAD, first guess at the structure, which DFT may not use (60 atoms): 19 s on 4 vCPUs (AMD EPYC).", "r²SCAN single point, 2 runs (60 atoms): 27 s (32 k-points) and 28 s (8 k-points, spin-polarised) on 16 vCPUs (AMD EPYC).", "r²SCAN single point (60 atoms, 4 k-points): 23 s on 4 vCPUs (AMD EPYC).", "r²SCAN relaxation (60 atoms, 8 k-points, 5 steps): 32 s on 16 vCPUs (AMD EPYC).", "r²SCAN single point with band energies, 4 runs (60 atoms, 8 k-points): from 48 s (bands at 15 k-points) to 80 s (bands at 35 k-points) on 16 vCPUs (AMD EPYC), summing to 4.7 min.", "r²SCAN+SOC single point with band energies (60 atoms, 4 k-points, bands at 13 k-points): 2.6 min on 16 vCPUs (AMD EPYC).", "Together these used 2.4 vCPU-hours."]}}